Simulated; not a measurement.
{"formula": "CuSb3(PO4)6", "space_group": "R3", "property": "phonon spectrum", "method": {"name": "harmonic phonons by finite displacements in r²SCAN", "program": "The DFT code for the forces and phonopy 4.13 for the interpolation, with our own scripts for the force constants and sums", "known_error": "In our tests of r²SCAN on magnetic insulators, mostly with a U, the highest optical frequency at Γ, without any longitudinal shift, was typically 1% from the measured one and at worst 35% (17 crystals), and the entropy, which lacks the spins' part, up to 22% too low (4)."}, "notes": ["The force constants are from frozen waves at 4 distinct wavevectors, on a superlattice that is at least 16 Å across.", "The LO–TO splitting is from Born charges and ε∞ found by perturbation theory with PBEsol+U, on the crystal as relaxed in PBEsol+U, with a U of 7 eV on Cu, so the longitudinal modes and the highest frequency are less sure than the rest.", "The optical frequencies at Γ are without the shift of the longitudinal modes.", "The sums over the modes are given whether or not the crystal survives to each temperature, and leave out anharmonicity, thermal expansion and the spins' part.", "An instability between the calculated wavevectors could be missed, as could a weak one to a uniform strain.", "The Debye temperature is that of a Debye spectrum with the same mean frequency, and can lie far from the usual one, which rests on the sound waves.", "The dispersion's lines are in the reciprocal axes of the conventional cell, and run from Γ up to the wave that doubles the primitive cell. A point with * is interpolated, which is least sure for the lowest branches, and can make a real mode imaginary. At ζ = 0 the longitudinal modes have their shift for that direction. Only the lowest and the highest modes are listed, and … stands for the rest.", "Wavevectors q are in the reciprocal axes of the conventional cell.", "The values leave out spin–orbit coupling.", "The remaining notes are on the crystal's structure and ground state.", "r²SCAN can choose the wrong magnetic order, or give one to a crystal that really has none."], "caution": "The crystal's structure or ground state is in some doubt; see the notes after the results.", "values": {"has_imaginary_modes": false, "highest_frequency_cm-1": 1250, "optical_frequencies_at_gamma_cm-1": [81, 81, 111, 111, 127, 130, 130, 133, 153, 161, 161, 168, 168, 168, 181, 181, 194, 203, 206, 206, 222, 222, 224, 245, 248, 249, 249, 260, 260, 266, 272, 304, 304, 304, 309, 309, 332, 333, 333, 357, 357, 357, 375, 378, 378, 402, 402, 413, 413, 429, 429, 432, 442, 445, 454, 454, 460, 533, 533, 545, 550, 551, 551, 574, 576, 576, 597, 598, 598, 613, 626, 626, 645, 645, 657, 947, 947, 981, 981, 992, 1003, 1003, 1012, 1012, 1031, 1044, 1044, 1051, 1051, 1053, 1068, 1112, 1112, 1120, 1152, 1152, 1164, 1179, 1248], "highest_longitudinal_frequency_at_gamma_cm-1": 1249, "frequencies_at_zone_boundary_cm-1": {"q = (1/2, 0, 1/2)": [56, 73, 75, 89, 94, 98, 106, 112, 123, 130, 138, 142, 149, 155, 161, 168, 173, 177, 185, 196, 198, 215, 221, 223, 228, 234, 236, 242, 245, 247, 252, 260, 268, 278, 282, 289, 317, 324, 327, 332, 334, 346, 352, 356, 363, 375, 379, 380, 408, 409, 411, 417, 425, 430, 434, 441, 445, 450, 453, 463, 534, 539, 542, 548, 558, 560, 573, 582, 585, 587, 589, 594, 624, 629, 631, 639, 646, 655, 955, 962, 976, 978, 988, 989, 1015, 1022, 1029, 1034, 1037, 1050, 1052, 1052, 1064, 1085, 1109, 1112, 1128, 1140, 1176, 1193, 1211, 1249], "q = (0, 1/2, 1)": [62, 70, 75, 91, 96, 101, 108, 112, 115, 118, 124, 137, 138, 150, 154, 158, 176, 183, 192, 203, 207, 215, 217, 225, 227, 232, 235, 241, 246, 252, 259, 277, 279, 286, 290, 297, 301, 320, 327, 330, 337, 346, 349, 351, 358, 363, 378, 388, 405, 407, 411, 415, 424, 428, 434, 440, 445, 448, 457, 462, 530, 537, 543, 547, 559, 563, 570, 577, 581, 595, 597, 600, 622, 627, 631, 639, 645, 652, 947, 961, 978, 989, 994, 1002, 1011, 1021, 1029, 1032, 1042, 1042, 1052, 1055, 1062, 1084, 1101, 1115, 1130, 1136, 1184, 1188, 1209, 1249], "q = (0, 0, 3/2)": [66, 67, 67, 96, 96, 104, 104, 117, 117, 117, 131, 149, 149, 163, 164, 164, 185, 188, 192, 192, 197, 207, 212, 212, 222, 222, 235, 235, 241, 257, 268, 268, 269, 285, 285, 289, 316, 323, 323, 323, 342, 342, 360, 361, 361, 366, 366, 403, 406, 406, 410, 410, 428, 428, 435, 438, 453, 453, 455, 463, 539, 539, 546, 550, 550, 553, 580, 580, 580, 588, 590, 590, 631, 631, 634, 642, 642, 651, 953, 953, 981, 981, 996, 996, 1015, 1017, 1017, 1032, 1044, 1044, 1050, 1050, 1063, 1094, 1113, 1113, 1151, 1151, 1152, 1191, 1213, 1249]}, "dispersion_cm-1": {"(ζ, 0, 0)": {"ζ = 0": [0, 0, 0, 81, 81, 111, 111, 127, 130, 131, 133, 153, 161, 161, 168, 168, 169, "…", 1152, 1164, 1179, 1208, 1248], "ζ = 3/4*": [55, 68, 69, 83, 97, 101, 108, 115, 120, 126, 139, 141, 146, 157, 160, "…", 1140, 1174, 1188, 1212, 1249], "ζ = 3/2": [62, 70, 75, 91, 96, 101, 108, 112, 115, 118, 124, 137, 138, 150, 154, "…", 1136, 1184, 1188, 1209, 1249]}, "(ζ, ζ, 0)": {"ζ = 0": [0, 0, 0, 81, 81, 111, 111, 127, 130, 131, 133, 153, 161, 161, 168, 168, 169, "…", 1152, 1164, 1179, 1208, 1248], "ζ = 1/3*": [60, 69, 79, 84, 94, 101, 105, 111, 118, 124, 130, 142, 149, 154, 159, "…", 1135, 1180, 1195, 1208, 1249], "ζ = 1/2": [62, 70, 75, 91, 96, 101, 108, 112, 115, 118, 124, 137, 138, 150, 154, "…", 1136, 1184, 1188, 1209, 1249]}, "(0, 0, ζ)": {"ζ = 0": [0, 0, 0, 81, 81, 111, 111, 127, 130, 130, 133, 153, 161, 161, 168, 168, 170, 181, 181, 196, 204, 206, 206, 222, 222, "…", 1152, 1152, 1163, 1174, 1210, 1249], "ζ = 3/4*": [42, 45, 53, 84, 86, 104, 109, 110, 126, 130, 143, 154, 154, 157, 164, "…", 1152, 1156, 1183, 1212, 1249], "ζ = 3/2": [66, 67, 67, 96, 96, 104, 104, 117, 117, 117, 131, 149, 149, 163, 164, 164, 185, 188, 192, 192, 197, 207, "…", 1151, 1151, 1152, 1191, 1213, 1249]}}, "density_of_states": {"bin_width_cm-1": 100, "percent_of_modes": [5, 15, 15, 12, 12, 12, 6, 0, 0, 6, 10, 6, 2]}, "mean_frequency_cm-1": 511, "mean_frequency_by_element_cm-1": {"Cu": 256, "Sb": 247, "P": 644, "O": 521}, "debye_temperature_of_the_mean_frequency_K": 980, "widest_gap_cm-1": 289, "branch_groups": [{"branches": 60, "range_cm-1": [0, 464], "kinetic_energy_percent": {"O": 72, "Sb": 14}}, {"branches": 12, "range_cm-1": [530, 600], "kinetic_energy_percent": {"O": 61, "P": 34}}, {"branches": 6, "range_cm-1": [613, 658], "kinetic_energy_percent": {"O": 60, "P": 34}}, {"branches": 2, "range_cm-1": [947, 963], "kinetic_energy_percent": {"O": 69, "P": 31}}, {"branches": 13, "range_cm-1": [970, 1068], "kinetic_energy_percent": {"O": 80, "P": 20}}, {"branches": 1, "range_cm-1": [1075, 1094], "kinetic_energy_percent": {"O": 76, "P": 24}}, {"branches": 2, "range_cm-1": [1100, 1120], "kinetic_energy_percent": {"O": 68, "P": 31}}, {"branches": 4, "range_cm-1": [1126, 1196], "kinetic_energy_percent": {"O": 66, "P": 34}}, {"branches": 1, "range_cm-1": [1207, 1213], "kinetic_energy_percent": {"O": 64, "P": 36}}, {"branches": 1, "range_cm-1": [1248, 1250], "kinetic_energy_percent": {"O": 61, "P": 39}}], "zero_point_energy_meV_per_atom": 95.0, "vibrational_free_energy_meV_per_atom": {"50 K": 95, "100 K": 94, "200 K": 87, "298 K": 74, "600 K": 4, "1000 K": -140}, "vibrational_entropy_J_per_K_mol_atoms": {"50 K": 0.9, "100 K": 3.6, "200 K": 9.8, "298 K": 15.4, "600 K": 28.5, "1000 K": 40.0}, "isochoric_heat_capacity_J_per_K_mol_atoms": {"50 K": 2.1, "100 K": 6.0, "200 K": 12.1, "298 K": 15.9, "600 K": 21.3, "1000 K": 23.4}, "isochoric_specific_heat_at_298_K_J_per_g_K": 0.54, "mean_on_site_force_constant_N_per_m": {"Cu": 301, "Sb": 636, "P": 984, "O": 367}, "rms_displacement_along_one_axis_at_298_K_Å": {"Cu": 0.068, "Sb": 0.061, "P": 0.067, "O": 0.099}, "rms_displacement_along_one_axis_at_0_K_Å": {"Cu": 0.037, "Sb": 0.029, "P": 0.039, "O": 0.059}, "rms_displacement_by_axis_at_298_K_Å": {"Cu": {"c": 0.07, "perpendicular to c": 0.067}, "Sb": {"c": 0.061, "perpendicular to c": 0.061}, "P": {"c": 0.071, "perpendicular to c": 0.065}, "O": {"c": 0.105, "perpendicular to c": 0.097}}}, "structure": {"cell": {"a": 8.249, "c": 22.212}, "sites": [["Cu", "3a", 0, 0, -0.0001], ["Sb", "3a", 0, 0, 0.2087], ["Sb", "3a", 0, 0, 0.4937], ["Sb", "3a", 0, 0, 0.7016], ["P", "9b", 0.0036, 0.2839, 0.0983], ["P", "9b", 0.0052, 0.7126, 0.6022], ["O", "9b", 0.0324, 0.2022, 0.4404], ["O", "9b", 0.0849, 0.2223, 0.752], ["O", "9b", 0.0887, 0.2221, 0.0501], ["O", "9b", 0.1347, 0.6661, 0.208], ["O", "9b", 0.1439, 0.4616, 0.8266], ["O", "9b", 0.1657, 0.7001, 0.9292], ["O", "9b", 0.1963, 0.7526, 0.3177], ["O", "9b", 0.2011, 0.7589, 0.6155]], "relaxed_in": "r²SCAN", "starting_structure": "a calculated one from the Alexandria database"}, "ground_state": {"method": "r²SCAN", "program": "dft", "energy_above_hull_meV_per_atom": 0, "magnetic_order": "ferromagnetic", "kind_of_order_is_decided_in_this_method": false}, "notes_on_the_results": {"notes": ["The zone's boundary is listed only where a wave doubles the cell. The softest mode there has 61% of its kinetic energy on O, 21% on Sb and 11% on P. O moves furthest.", "The forces are those of its calculated ferromagnetic order at 0 K.", "The remaining notes are on the crystal's structure and ground state.", "Learned potentials relaxed some other structures of this formula and put them higher, and DFT didn't calculate them, so one may still be lower.", "The magnetic order is undecided, since the lowest states are too close to rank with confidence. The spins lie 8.2 Å or more apart and hardly couple, so they would be paramagnetic at all but the lowest temperatures.", "Without a U, the gap in r²SCAN of a compound with moments on an open d shell can be several times too narrow."]}, "run_times": {"this_property": ["r²SCAN single point, 307 runs (spin-polarised): from 30 s (34 atoms, 4×4×4 k-mesh) to 5.2 min (68 atoms, 32 k-points) on 16 vCPUs, summing to 8.1 h.", "PBEsol+U single point (34 atoms, 25 k-points, spin-polarised): 28 s on 4 vCPUs (AMD EPYC).", "PBEsol+U single point (34 atoms, 98 k-points, spin-polarised): 24 s on 16 vCPUs (AMD EPYC).", "PBEsol+U relaxation (34 atoms, 25 k-points, spin-polarised, 7 steps): 17 s on 16 vCPUs (AMD EPYC).", "PBEsol+U single point with band energies, 3 runs (34 atoms, 98 k-points, spin-polarised): from 24 s (bands at 7 k-points) to 52 s (bands at 45 k-points) on 16 vCPUs, summing to 1.9 min.", "PBEsol+U DFPT permittivity and Born charges with their ground state (34 atoms, 4×4×4 k-mesh, further k-points of its own for the field's response, spin-polarised): 1.7 min on 16 vCPUs (Intel Xeon).", "phonopy, phonon spectrum and thermal properties from given force constants (34 atoms): 47 s on 4 vCPUs (Intel Xeon).", "phonopy, phonon density of states from given force constants (34 atoms): 18 s on 4 vCPUs (Intel Xeon).", "phonopy, phonon dispersion from given force constants (34 atoms): 2 s on 4 vCPUs (Intel Xeon).", "Together these used 131 vCPU-hours."]}}